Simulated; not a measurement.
{"material": "AuGa on ZnO(000-1)", "family": "contacts to zinc oxide and gallium oxide", "design": {"semiconductor": "ZnO", "face": "(000-1)", "contact": "AuGa"}, "name": "AuGa on ZnO(000-1)", "semiconductor": "ZnO", "semiconductor_face": "(000-1)", "contact": "AuGa", "contact_structure": "relaxed from COD 9008926", "contact_space_group": "Pnma", "spin": "none, so any magnetic order is left out", "terminating_element": null, "segregated_element": null, "method": "Periodic cells of alternating semiconductor and contact, each with two interfaces and its own orientation of the contact, which takes the strain. The learned potential PET-MAD chose each cell's endings and arrangement. Our DFT code then relaxed all but the semiconductor's middle in r²SCAN (PAW, 480 eV). A barrier joins r²SCAN's Fermi level to the bulk's HSE06 band edges through the electrostatic potential in that middle, with spin–orbit coupling in the valence edge. It is the named face's, and the interface energy is the mean of that face's and the opposite one's. The interface energy is against the bulk semiconductor and the strained contact, whose strain energy is the learned potential's, at the chemical potentials given, which are in the middle of any range that is left free, and against the pure element for any added atoms. That with no reservoir has each cell at the potentials that favour it least, of those that the two crystals allow. A relaxation has settled once its forces are under 0.12 eV/Å and the next step promises under 0.03 eV, or once they are under 0.35 eV/Å and two steps have gained under 0.03 eV.", "check_against_measurements": {"summary": "This method failed its comparison with measurements on such contacts. Against published electron barriers of 28 contacts on ZnO and β-Ga₂O₃, it was 0.57 eV off (root mean square), and 0.28 eV too low on average. The difference between two contacts was 0.75 eV off, which is worse than the 0.25 eV of predicting none, as it makes barriers vary with the metal far more than measured ones do. Compounds and interface energies are unchecked. That comparison came before the search was made to favour stoichiometric faces, and a rerun of most of its cases was still worse than predicting none. The calculated gaps of ZnO and β-Ga₂O₃ are only 2.50 and 4.19 eV, against a measured 3.35 (as quoted in Allen's thesis, University of Canterbury, 2008) and 4.88 (as quoted by Mock et al., Physical Review B 96, 245205, 2017), so hole barriers are probably too low. So these values are this method's, and aren't known to be a real contact's.", "properties": {}}, "notes": ["on this polar face the barrier is rough, as the potential's slope in the semiconductor's middle is followed in a straight line to the face", "every interface is clean and at 0 K; the search lets the outer 3 to 4 Å of each crystal mix, which for a reactive metal can take up most or all of the contact, as that may be only 11 Å thick", "the search is short and can miss the lowest arrangement, and the barriers have no image lowering or band bending", "the k-mesh is shifted to leave out the zone's centre, so states at a band's very edge aren't sampled; a negative barrier means that the Fermi level lies in the band, and its size is rough", "VASP supplied the band edges' small steps from the k-mesh to the true extrema, and the spin–orbit shift", "in choosing the cells, any more or less O than a stoichiometric face has was priced at whichever end of the semiconductor's range of chemical potentials favours it least", "the search could add or remove outer atoms, so the element that meets the contact needn't be the one that usually ends this face"], "caution": "Some of these results are doubtful; see the notes after them.", "electron_barrier_eV": -0.02, "hole_barrier_eV": 2.52, "hse06_band_gap_eV": 2.5, "interface_energy_J_per_m2": 0.69, "interface_energy_with_no_reservoir_J_per_m2": 0.93, "values_are": "means over the cells", "cells_without_a_result": 0, "barrier_standard_error_eV": 0.19, "barrier_standard_error_is": "from the 0.27 eV by which such a contact's cells usually scatter", "chemical_potentials_against_the_elements_eV": {"Zn": -1.64, "O": -1.64, "Au": -0.22, "Ga": -0.22}, "cells": [{"contact_face": "(100)", "contact_strains_percent": [3.7, 2.0], "area_angstrom2": 72.7, "formula": "Au24Ga27O72Zn71", "electron_barrier_eV": -0.01, "hole_barrier_eV": 2.51, "interface_energy_J_per_m2": 0.73, "rough_electron_barrier_at_the_opposite_face_eV": 0.27, "k_mesh": [4, 2, 1], "largest_force_eV_per_angstrom": 0.079, "relaxation_settled": true, "thickest_mixed_layer_angstrom": 0.7, "contact_atoms": 51, "contact_atoms_over_3.6_angstrom_from_the_semiconductors": 30, "structure_from_the_learned_potential": {"lattice_angstrom": [[6.478, 0.0, 0.0], [0.0, 11.219, 0.0], [1.595, -3.702, 36.284]], "species": ["Ga", "Ga", "Ga", "Ga", "Ga", "Ga", "Au", "Au", "Au", "Au", "Au", "Au", "Ga", "Ga", "Ga", "Zn", "Zn", "Zn", "Zn", "O", "O", "O", "O", "O", "O", "Zn", "O", "Zn", "Zn", "O", "Zn", "Zn", "Zn", "O", "Zn", "O", "Zn", "O", "O", "Zn", "O", "O", "O", "O", "Zn", "Zn", "Zn", "Zn", "Zn", "Zn", "Zn", "Zn", "Zn", "Zn", "Zn", "O", "O", "O", "O", "O", "O", "O", "O", "Zn", "Zn", "Zn", "Zn", "Zn", "Zn", "Zn", "Zn", "O", "O", "O", "O", "O", "O", "O", "O", "Zn", "Zn", "Zn", "Zn", "Zn", "Zn", "Zn", "Zn", "O", "O", "O", "O", "O", "O", "O", "O", "Zn", "Zn", "Zn", "Zn", "Zn", "Zn", "Zn", "Zn", "O", "O", "O", "O", "O", "O", "O", "O", "Zn", "Zn", "Zn", "Zn", "Zn", "Zn", "Zn", "Zn", "O", "O", "O", "O", "O", "O", "O", "O", "Zn", "Zn", "Zn", "Zn", "Zn", "Zn", "Zn", "Zn", "O", "O", "O", "O", "O", "O", "O", "O", "Zn", "Ga", "Zn", "Zn", "Zn", "Zn", "Zn", "Zn", "O", "O", "O", "O", "O", "O", "O", "O", "Ga", "Ga", "Ga", "Ga", "Ga", "Au", "Au", "Au", "Au", "Au", "Au", "Ga", "Ga", "Ga", "Ga", "Ga", "Ga", "Au", "Au", "Au", "Au", "Au", "Au", "Ga", "Ga", "Ga", "Ga", "Ga", "Ga", "Au", "Au", "Au", "Au", "Au", "Au"], "cartesian_positions_angstrom": [[5.951, 1.023, -15.354], [6.034, 4.687, -15.274], [6.176, 8.591, -15.439], [2.836, -0.85, -14.707], [3.138, 6.633, -14.616], [2.916, 2.85, -14.655], [6.613, -0.812, -13.398], [6.486, 6.608, -13.301], [4.267, 4.662, -13.281], [4.235, 0.955, -13.313], [4.395, 8.609, -13.504], [6.541, 2.82, -13.171], [1.802, 8.452, -12.978], [1.703, 4.767, -12.834], [1.753, 0.995, -12.736], [4.834, 8.415, -10.903], [3.355, 11.267, -10.753], [4.864, 2.834, -10.952], [3.288, 5.544, -10.769], [1.629, 0.934, -10.173], [-0.056, 9.319, -10.078], [1.677, 6.503, -10.061], [4.944, 0.993, -10.121], [3.274, 9.414, -10.115], [4.83, 6.579, -10.136], [-0.022, 11.148, -10.794], [3.23, 3.654, -10.123], [1.624, 8.407, -10.494], [6.465, 5.681, -10.775], [6.386, 3.82, -10.069], [1.509, 2.876, -10.655], [4.886, 0.966, -8.128], [3.266, 9.377, -8.106], [0.011, 0.007, -7.521], [4.852, 6.558, -8.134], [1.631, 8.426, -7.549], [3.247, 3.719, -8.124], [6.467, 5.637, -7.498], [1.6, 2.81, -7.542], [6.443, 3.769, -8.088], [3.261, 5.588, -7.513], [3.254, 0.032, -7.535], [4.847, 8.41, -7.494], [4.853, 2.808, -7.486], [-0.027, 9.35, -8.084], [1.622, 0.936, -8.129], [1.637, 6.519, -8.067], [-0.002, 5.618, -5.508], [1.624, 8.42, -5.536], [0.004, 0.004, -5.523], [1.615, 2.807, -5.538], [3.244, 5.603, -5.52], [4.855, 8.416, -5.503], [3.241, 0.01, -5.532], [4.855, 2.806, -5.502], [4.854, 6.547, -4.907], [6.483, 9.353, -4.919], [4.862, 0.932, -4.913], [6.48, 3.744, -4.915], [1.627, 6.554, -4.921], [3.235, 9.361, -4.919], [1.622, 0.941, -4.92], [3.23, 3.737, -4.911], [4.858, 6.545, -2.929], [6.478, 9.35, -2.929], [4.858, 0.935, -2.929], [6.478, 3.74, -2.929], [1.619, 6.545, -2.929], [3.239, 9.35, -2.929], [1.619, 0.935, -2.929], [3.239, 3.74, -2.929], [0.0, 5.61, -2.296], [1.619, 8.415, -2.296], [0.0, 0.0, -2.296], [1.619, 2.805, -2.296], [3.239, 5.61, -2.296], [4.858, 8.415, -2.296], [3.239, 0.0, -2.296], [4.858, 2.805, -2.296], [0.0, 5.61, -0.316], [1.619, 8.415, -0.316], [0.0, 0.0, -0.316], [1.619, 2.805, -0.316], [3.239, 5.61, -0.316], [4.858, 8.415, -0.316], [3.239, 0.0, -0.316], [4.858, 2.805, -0.316], [4.858, 6.545, 0.316], [6.478, 9.35, 0.316], [4.858, 0.935, 0.316], [6.478, 3.74, 0.316], [1.619, 6.545, 0.316], [3.239, 9.35, 0.316], [1.619, 0.935, 0.316], [3.239, 3.74, 0.316], [4.858, 6.545, 2.296], [6.478, 9.35, 2.296], [4.858, 0.935, 2.296], [6.478, 3.74, 2.296], [1.619, 6.545, 2.296], [3.239, 9.35, 2.296], [1.619, 0.935, 2.296], [3.239, 3.74, 2.296], [0.0, 5.61, 2.929], [1.619, 8.415, 2.929], [0.0, 0.0, 2.929], [1.619, 2.805, 2.929], [3.239, 5.61, 2.929], [4.858, 8.415, 2.929], [3.239, 0.0, 2.929], [4.858, 2.805, 2.929], [-0.017, 5.604, 4.899], [1.621, 8.406, 4.887], [0.004, 0.007, 4.898], [1.626, 2.8, 4.892], [3.234, 5.618, 4.9], [4.86, 8.398, 4.896], [3.239, -0.013, 4.89], [4.852, 2.8, 4.893], [4.852, 6.542, 5.573], [6.482, 9.348, 5.518], [4.849, 0.929, 5.547], [6.479, 3.727, 5.533], [1.604, 6.545, 5.544], [3.239, 9.341, 5.553], [1.633, 0.932, 5.553], [3.239, 3.744, 5.536], [0.016, 9.354, 7.468], [3.252, 9.289, 7.504], [0.014, 3.703, 7.491], [3.236, 3.772, 7.494], [1.562, 6.532, 7.504], [1.639, 0.945, 7.515], [4.852, 0.935, 7.505], [4.845, 6.534, 7.556], [0.008, 0.003, 8.083], [3.184, 5.629, 8.151], [4.844, 2.81, 8.146], [6.461, 5.553, 8.163], [4.896, 8.434, 8.157], [1.646, 2.81, 8.17], [1.615, 8.409, 8.191], [3.245, 11.158, 8.225], [0.018, 0.11, 10.039], [3.243, 11.191, 10.129], [4.824, 2.776, 10.1], [3.156, 5.767, 10.114], [6.318, 5.46, 10.125], [5.012, 8.389, 10.124], [1.578, 8.442, 10.133], [1.731, 2.775, 10.142], [4.777, 0.88, 10.547], [4.822, 6.558, 10.572], [1.72, 0.878, 10.549], [3.294, 9.369, 10.742], [1.409, 6.561, 10.788], [3.286, 3.869, 10.788], [0.038, 3.547, 10.846], [0.06, 9.508, 10.843], [0.893, 6.588, 12.641], [3.526, 4.214, 12.654], [3.522, 8.972, 12.676], [0.06, 10.08, 12.733], [0.031, 3.021, 12.739], [4.836, 0.945, 13.362], [3.069, 6.591, 13.833], [5.585, 5.081, 13.854], [5.596, 8.024, 13.81], [2.368, 2.418, 13.882], [2.343, 10.736, 13.896], [0.478, 0.983, 14.788], [1.452, 4.696, 14.918], [1.411, 8.5, 15.006], [4.369, 2.847, 15.588], [4.65, 6.615, 15.936], [4.319, 10.598, 15.637], [1.934, 2.92, 16.843], [2.097, 6.589, 16.725], [1.81, 10.492, 16.827], [5.97, 4.587, 16.824], [5.845, 8.767, 16.752], [5.823, 1.136, 17.012], [3.446, 4.718, 17.976], [3.387, 8.635, 17.798], [3.319, 1.065, 17.974], [0.277, 2.918, 18.853], [0.169, 6.726, 18.491], [0.128, 10.401, 18.789], [2.708, 2.879, 19.981], [2.617, 6.798, 19.677], [2.606, 10.364, 19.84], [5.271, 4.857, 19.783], [5.122, 8.49, 19.775], [5.134, 1.07, 19.849]]}, "structure_relaxed_in_r2scan": {"lattice_angstrom": [[6.478, 0.0, 0.0], [0.0, 11.219, 0.0], [1.598, -3.675, 36.336]], "species": ["Ga", "Ga", "Ga", "Ga", "Ga", "Ga", "Au", "Au", "Au", "Au", "Au", "Au", "Ga", "Ga", "Ga", "Zn", "Zn", "Zn", "Zn", "O", "O", "O", "O", "O", "O", "Zn", "O", "Zn", "Zn", "O", "Zn", "Zn", "Zn", "O", "Zn", "O", "Zn", "O", "O", "Zn", "O", "O", "O", "O", "Zn", "Zn", "Zn", "Zn", "Zn", "Zn", "Zn", "Zn", "Zn", "Zn", "Zn", "O", "O", "O", "O", "O", "O", "O", "O", "Zn", "Zn", "Zn", "Zn", "Zn", "Zn", "Zn", "Zn", "O", "O", "O", "O", "O", "O", "O", "O", "Zn", "Zn", "Zn", "Zn", "Zn", "Zn", "Zn", "Zn", "O", "O", "O", "O", "O", "O", "O", "O", "Zn", "Zn", "Zn", "Zn", "Zn", "Zn", "Zn", "Zn", "O", "O", "O", "O", "O", "O", "O", "O", "Zn", "Zn", "Zn", "Zn", "Zn", "Zn", "Zn", "Zn", "O", "O", "O", "O", "O", "O", "O", "O", "Zn", "Zn", "Zn", "Zn", "Zn", "Zn", "Zn", "Zn", "O", "O", "O", "O", "O", "O", "O", "O", "Zn", "Ga", "Zn", "Zn", "Zn", "Zn", "Zn", "Zn", "O", "O", "O", "O", "O", "O", "O", "O", "Ga", "Ga", "Ga", "Ga", "Ga", "Au", "Au", "Au", "Au", "Au", "Au", "Ga", "Ga", "Ga", "Ga", "Ga", "Ga", "Au", "Au", "Au", "Au", "Au", "Au", "Ga", "Ga", "Ga", "Ga", "Ga", "Ga", "Au", "Au", "Au", "Au", "Au", "Au"], "cartesian_positions_angstrom": [[5.938, 0.983, -15.336], [6.024, 4.651, -15.262], [6.139, 8.565, -15.38], [2.857, -0.863, -14.726], [3.166, 6.614, -14.697], [2.89, 2.82, -14.653], [6.548, -0.836, -13.317], [6.48, 6.617, -13.265], [4.257, 4.657, -13.261], [4.225, 0.939, -13.327], [4.344, 8.555, -13.466], [6.527, 2.831, -13.134], [1.795, 8.438, -13.062], [1.722, 4.794, -12.902], [1.747, 0.97, -12.782], [4.823, 8.427, -10.915], [3.356, 11.311, -10.825], [4.862, 2.84, -10.97], [3.309, 5.529, -10.826], [1.626, 0.938, -10.135], [-0.042, 9.301, -10.082], [1.708, 6.511, -10.081], [4.958, 0.996, -10.119], [3.266, 9.454, -10.119], [4.833, 6.582, -10.138], [0.005, 11.152, -10.782], [3.207, 3.64, -10.139], [1.648, 8.415, -10.518], [6.478, 5.697, -10.797], [6.393, 3.845, -10.078], [1.488, 2.854, -10.747], [4.886, 0.969, -8.155], [3.268, 9.392, -8.136], [0.012, 0.002, -7.506], [4.852, 6.557, -8.164], [1.637, 8.424, -7.537], [3.24, 3.712, -8.169], [6.474, 5.644, -7.494], [1.597, 2.815, -7.52], [6.445, 3.77, -8.123], [3.265, 5.58, -7.505], [3.258, 0.037, -7.512], [4.842, 8.412, -7.485], [4.851, 2.814, -7.48], [-0.026, 9.346, -8.105], [1.625, 0.943, -8.149], [1.647, 6.516, -8.106], [-0.0, 5.621, -5.525], [1.626, 8.42, -5.551], [0.005, 0.006, -5.533], [1.614, 2.81, -5.547], [3.246, 5.603, -5.535], [4.854, 8.416, -5.516], [3.243, 0.015, -5.538], [4.855, 2.81, -5.518], [4.855, 6.547, -4.895], [6.483, 9.35, -4.907], [4.864, 0.936, -4.897], [6.478, 3.748, -4.9], [1.628, 6.553, -4.908], [3.235, 9.362, -4.904], [1.622, 0.943, -4.903], [3.231, 3.738, -4.897], [4.858, 6.545, -2.929], [6.478, 9.35, -2.929], [4.858, 0.935, -2.929], [6.478, 3.74, -2.929], [1.619, 6.545, -2.929], [3.239, 9.35, -2.929], [1.619, 0.935, -2.929], [3.239, 3.74, -2.929], [0.0, 5.61, -2.296], [1.619, 8.415, -2.296], [0.0, 0.0, -2.296], [1.619, 2.805, -2.296], [3.239, 5.61, -2.296], [4.858, 8.415, -2.296], [3.239, 0.0, -2.296], [4.858, 2.805, -2.296], [0.0, 5.61, -0.316], [1.619, 8.415, -0.316], [0.0, 0.0, -0.316], [1.619, 2.805, -0.316], [3.239, 5.61, -0.316], [4.858, 8.415, -0.316], [3.239, 0.0, -0.316], [4.858, 2.805, -0.316], [4.858, 6.545, 0.316], [6.478, 9.35, 0.316], [4.858, 0.935, 0.316], [6.478, 3.74, 0.316], [1.619, 6.545, 0.316], [3.239, 9.35, 0.316], [1.619, 0.935, 0.316], [3.239, 3.74, 0.316], [4.858, 6.545, 2.296], [6.478, 9.35, 2.296], [4.858, 0.935, 2.296], [6.478, 3.74, 2.296], [1.619, 6.545, 2.296], [3.239, 9.35, 2.296], [1.619, 0.935, 2.296], [3.239, 3.74, 2.296], [0.0, 5.61, 2.929], [1.619, 8.415, 2.929], [0.0, 0.0, 2.929], [1.619, 2.805, 2.929], [3.239, 5.61, 2.929], [4.858, 8.415, 2.929], [3.239, 0.0, 2.929], [4.858, 2.805, 2.929], [-0.022, 5.604, 4.912], [1.622, 8.408, 4.897], [0.002, 0.012, 4.912], [1.628, 2.802, 4.902], [3.234, 5.623, 4.913], [4.862, 8.397, 4.908], [3.24, -0.012, 4.901], [4.852, 2.801, 4.905], [4.851, 6.542, 5.572], [6.482, 9.349, 5.504], [4.846, 0.93, 5.54], [6.48, 3.726, 5.519], [1.6, 6.545, 5.531], [3.24, 9.339, 5.539], [1.634, 0.933, 5.54], [3.24, 3.748, 5.524], [0.018, 9.357, 7.47], [3.256, 9.285, 7.505], [0.017, 3.699, 7.492], [3.239, 3.781, 7.499], [1.551, 6.534, 7.507], [1.645, 0.949, 7.518], [4.843, 0.937, 7.518], [4.84, 6.538, 7.582], [0.009, 0.007, 8.047], [3.173, 5.634, 8.134], [4.844, 2.818, 8.122], [6.456, 5.548, 8.14], [4.901, 8.439, 8.142], [1.651, 2.813, 8.148], [1.614, 8.408, 8.168], [3.238, 11.151, 8.195], [0.016, 0.121, 10.022], [3.24, 11.188, 10.113], [4.828, 2.786, 10.099], [3.128, 5.782, 10.117], [6.307, 5.443, 10.122], [5.025, 8.402, 10.137], [1.575, 8.445, 10.126], [1.741, 2.786, 10.144], [4.772, 0.884, 10.466], [4.813, 6.561, 10.506], [1.721, 0.883, 10.503], [3.291, 9.37, 10.699], [1.382, 6.566, 10.754], [3.29, 3.88, 10.761], [0.046, 3.551, 10.802], [0.066, 9.52, 10.799], [0.874, 6.59, 12.639], [3.525, 4.243, 12.641], [3.502, 8.933, 12.653], [0.068, 10.111, 12.717], [0.032, 2.999, 12.729], [4.872, 0.966, 13.446], [3.027, 6.582, 13.824], [5.588, 5.068, 13.818], [5.58, 8.061, 13.775], [2.353, 2.458, 13.874], [2.332, 10.716, 13.874], [0.536, 0.992, 14.892], [1.409, 4.682, 14.968], [1.356, 8.508, 15.039], [4.331, 2.786, 15.697], [4.676, 6.638, 15.874], [4.248, 10.672, 15.672], [1.956, 2.905, 16.876], [2.206, 6.588, 16.73], [1.857, 10.49, 16.853], [5.93, 4.603, 16.821], [5.792, 8.814, 16.74], [5.793, 1.071, 17.06], [3.47, 4.698, 18.025], [3.391, 8.632, 17.86], [3.311, 1.061, 18.086], [0.294, 2.909, 18.831], [0.215, 6.725, 18.441], [0.174, 10.359, 18.799], [2.681, 2.878, 20.049], [2.576, 6.773, 19.728], [2.593, 10.35, 19.898], [5.346, 4.88, 19.799], [5.159, 8.46, 19.775], [5.21, 1.027, 19.904]]}}, {"contact_face": "(001)", "contact_strains_percent": [4.6, 3.7], "area_angstrom2": 72.7, "formula": "Au24Ga26O72Zn71", "electron_barrier_eV": -0.02, "hole_barrier_eV": 2.52, "interface_energy_J_per_m2": 0.66, "rough_electron_barrier_at_the_opposite_face_eV": -0.16, "k_mesh": [4, 2, 1], "largest_force_eV_per_angstrom": 0.063, "relaxation_settled": true, "thickest_mixed_layer_angstrom": 1.8, "contact_atoms": 50, "contact_atoms_over_3.6_angstrom_from_the_semiconductors": 29, "structure_from_the_learned_potential": {"lattice_angstrom": [[6.478, 0.0, 0.0], [0.0, 11.219, 0.0], [-0.342, -4.219, 36.182]], "species": ["Ga", "Ga", "Ga", "Ga", "Ga", "Au", "Ga", "Au", "Au", "Au", "Au", "Au", "Ga", "Zn", "Zn", "Ga", "Zn", "Zn", "O", "Zn", "O", "Zn", "O", "O", "O", "O", "O", "O", "Zn", "Zn", "O", "Zn", "Zn", "Zn", "Zn", "Zn", "O", "Zn", "O", "O", "O", "O", "O", "O", "Zn", "Zn", "Zn", "Zn", "Zn", "Zn", "Zn", "Zn", "Zn", "Zn", "O", "O", "O", "O", "O", "O", "O", "O", "Zn", "Zn", "Zn", "Zn", "Zn", "Zn", "Zn", "Zn", "O", "O", "O", "O", "O", "O", "O", "O", "Zn", "Zn", "Zn", "Zn", "Zn", "Zn", "Zn", "Zn", "O", "O", "O", "O", "O", "O", "O", "O", "Zn", "Zn", "Zn", "Zn", "Zn", "Zn", "Zn", "Zn", "O", "O", "O", "O", "O", "O", "O", "O", "Zn", "Zn", "Zn", "Zn", "Zn", "Zn", "Zn", "Zn", "O", "O", "O", "O", "O", "O", "O", "O", "Zn", "Zn", "Zn", "Zn", "Zn", "Zn", "Zn", "Zn", "O", "O", "O", "O", "O", "O", "O", "O", "Zn", "Zn", "Zn", "Ga", "Zn", "Zn", "Zn", "Zn", "O", "O", "O", "O", "O", "O", "O", "O", "Ga", "Ga", "Ga", "Ga", "Ga", "Au", "Au", "Au", "Au", "Au", "Au", "Ga", "Ga", "Ga", "Ga", "Ga", "Ga", "Au", "Au", "Au", "Au", "Au", "Au", "Ga", "Ga", "Ga", "Ga", "Ga", "Ga", "Au", "Au", "Au", "Au", "Au", "Au"], "cartesian_positions_angstrom": [[4.196, 5.373, -15.354], [3.509, 8.72, -15.498], [4.176, 1.018, -15.338], [0.611, 3.427, -13.887], [0.546, 10.307, -13.963], [3.166, 10.73, -13.336], [0.069, 6.601, -13.586], [2.358, 5.389, -13.388], [5.09, 8.673, -13.366], [5.399, 1.357, -13.055], [2.099, 8.146, -13.287], [5.061, 4.626, -12.902], [3.156, 2.86, -13.205], [1.408, 1.18, -12.64], [6.454, 5.573, -10.812], [4.876, 8.443, -10.901], [3.245, 11.204, -10.792], [4.888, 2.835, -10.762], [3.279, 3.789, -10.06], [1.63, 8.404, -10.771], [1.59, 0.895, -10.108], [3.262, 5.613, -10.888], [1.6, 6.521, -10.164], [4.852, 6.691, -10.153], [3.336, 9.29, -10.119], [6.419, 9.346, -10.158], [4.788, 0.961, -10.048], [0.048, 3.731, -10.069], [-0.107, 11.269, -10.754], [1.688, 2.844, -10.66], [3.244, 5.644, -7.522], [1.618, 6.534, -8.163], [4.855, 6.568, -8.131], [3.254, 9.344, -8.098], [6.485, 3.746, -8.078], [4.836, 0.951, -8.062], [-0.012, -0.001, -7.521], [-0.004, 9.356, -8.113], [1.635, 2.805, -7.512], [1.619, 8.414, -7.561], [3.224, 11.207, -7.507], [4.866, 2.82, -7.487], [6.469, 5.63, -7.535], [4.87, 8.424, -7.508], [3.257, 3.765, -8.075], [1.612, 0.932, -8.093], [0.0, 5.62, -5.532], [1.618, 8.411, -5.545], [-0.002, -0.001, -5.518], [1.624, 2.808, -5.513], [3.237, 5.623, -5.523], [4.861, 8.416, -5.512], [3.232, -0.004, -5.508], [4.861, 2.812, -5.494], [4.859, 6.547, -4.918], [6.484, 9.35, -4.922], [4.855, 0.935, -4.918], [6.485, 3.751, -4.918], [1.618, 6.552, -4.922], [3.234, 9.343, -4.922], [1.615, 0.939, -4.917], [3.238, 3.753, -4.916], [4.858, 6.545, -2.929], [6.478, 9.35, -2.929], [4.858, 0.935, -2.929], [6.478, 3.74, -2.929], [1.619, 6.545, -2.929], [3.239, 9.35, -2.929], [1.619, 0.935, -2.929], [3.239, 3.74, -2.929], [0.0, 5.61, -2.296], [1.619, 8.415, -2.296], [0.0, 0.0, -2.296], [1.619, 2.805, -2.296], [3.239, 5.61, -2.296], [4.858, 8.415, -2.296], [3.239, 0.0, -2.296], [4.858, 2.805, -2.296], [0.0, 5.61, -0.316], [1.619, 8.415, -0.316], [0.0, 0.0, -0.316], [1.619, 2.805, -0.316], [3.239, 5.61, -0.316], [4.858, 8.415, -0.316], [3.239, 0.0, -0.316], [4.858, 2.805, -0.316], [4.858, 6.545, 0.316], [6.478, 9.35, 0.316], [4.858, 0.935, 0.316], [6.478, 3.74, 0.316], [1.619, 6.545, 0.316], [3.239, 9.35, 0.316], [1.619, 0.935, 0.316], [3.239, 3.74, 0.316], [4.858, 6.545, 2.296], [6.478, 9.35, 2.296], [4.858, 0.935, 2.296], [6.478, 3.74, 2.296], [1.619, 6.545, 2.296], [3.239, 9.35, 2.296], [1.619, 0.935, 2.296], [3.239, 3.74, 2.296], [0.0, 5.61, 2.929], [1.619, 8.415, 2.929], [0.0, 0.0, 2.929], [1.619, 2.805, 2.929], [3.239, 5.61, 2.929], [4.858, 8.415, 2.929], [3.239, 0.0, 2.929], [4.858, 2.805, 2.929], [-0.002, 5.608, 4.893], [1.623, 8.407, 4.894], [-0.008, 0.001, 4.893], [1.622, 2.801, 4.896], [3.226, 5.599, 4.903], [4.855, 8.412, 4.895], [3.243, 0.007, 4.898], [4.863, 2.796, 4.895], [4.853, 6.54, 5.519], [6.479, 9.351, 5.527], [4.861, 0.938, 5.581], [6.478, 3.735, 5.549], [1.61, 6.543, 5.548], [3.239, 9.357, 5.534], [1.614, 0.931, 5.539], [3.246, 3.722, 5.552], [0.023, 9.348, 7.482], [4.839, 6.523, 7.479], [0.027, 3.761, 7.504], [1.593, 0.914, 7.496], [3.23, 9.371, 7.494], [3.246, 3.716, 7.516], [4.871, 0.909, 7.548], [1.593, 6.548, 7.523], [3.223, 5.591, 8.084], [4.863, 8.415, 8.093], [1.63, 8.43, 8.154], [1.615, 2.782, 8.151], [3.219, 0.017, 8.164], [6.445, 5.607, 8.171], [0.006, 11.189, 8.203], [4.904, 2.807, 8.242], [4.884, 8.396, 10.015], [3.121, 5.53, 10.06], [1.678, 8.362, 10.122], [4.873, 2.784, 10.15], [1.671, 2.771, 10.106], [3.212, 0.096, 10.132], [6.418, 11.155, 10.179], [6.444, 5.668, 10.159], [3.328, 3.665, 10.56], [1.599, 6.525, 10.641], [4.856, 1.013, 10.604], [3.298, 9.423, 10.699], [4.726, 6.524, 10.691], [6.443, 3.692, 10.756], [0.01, 9.26, 10.835], [1.542, 0.931, 10.86], [4.33, 6.846, 12.56], [3.659, 9.328, 12.59], [0.058, 8.763, 12.732], [0.453, 3.841, 12.706], [1.265, 1.09, 12.776], [0.149, 6.288, 13.401], [2.758, 3.085, 13.576], [5.507, 2.0, 13.827], [1.785, 10.151, 13.996], [5.302, 10.416, 14.303], [2.747, 5.833, 14.268], [4.887, 4.485, 14.487], [3.296, 0.88, 14.822], [3.032, 8.213, 15.256], [0.687, 10.351, 16.307], [0.234, 2.679, 16.084], [0.634, 6.427, 15.986], [5.224, 8.445, 16.581], [5.079, 0.63, 16.837], [5.342, 4.769, 17.035], [1.742, 8.334, 17.554], [2.103, 1.144, 17.204], [2.357, 4.206, 16.61], [3.446, 10.21, 18.163], [4.003, 2.724, 18.036], [3.533, 6.437, 17.864], [6.11, 8.2, 19.04], [6.477, 0.874, 19.034], [7.368, 4.511, 18.743], [1.688, 9.5, 20.355], [1.819, 2.399, 19.972], [1.768, 6.615, 19.965], [5.111, 10.241, 20.19], [5.462, 3.115, 20.164], [5.302, 5.954, 19.921]]}, "structure_relaxed_in_r2scan": {"lattice_angstrom": [[6.478, 0.0, 0.0], [0.0, 11.219, 0.0], [-0.35, -4.25, 36.182]], "species": ["Ga", "Ga", "Ga", "Ga", "Ga", "Au", "Ga", "Au", "Au", "Au", "Au", "Au", "Ga", "Zn", "Zn", "Ga", "Zn", "Zn", "O", "Zn", "O", "Zn", "O", "O", "O", "O", "O", "O", "Zn", "Zn", "O", "Zn", "Zn", "Zn", "Zn", "Zn", "O", "Zn", "O", "O", "O", "O", "O", "O", "Zn", "Zn", "Zn", "Zn", "Zn", "Zn", "Zn", "Zn", "Zn", "Zn", "O", "O", "O", "O", "O", "O", "O", "O", "Zn", "Zn", "Zn", "Zn", "Zn", "Zn", "Zn", "Zn", "O", "O", "O", "O", "O", "O", "O", "O", "Zn", "Zn", "Zn", "Zn", "Zn", "Zn", "Zn", "Zn", "O", "O", "O", "O", "O", "O", "O", "O", "Zn", "Zn", "Zn", "Zn", "Zn", "Zn", "Zn", "Zn", "O", "O", "O", "O", "O", "O", "O", "O", "Zn", "Zn", "Zn", "Zn", "Zn", "Zn", "Zn", "Zn", "O", "O", "O", "O", "O", "O", "O", "O", "Zn", "Zn", "Zn", "Zn", "Zn", "Zn", "Zn", "Zn", "O", "O", "O", "O", "O", "O", "O", "O", "Zn", "Zn", "Zn", "Ga", "Zn", "Zn", "Zn", "Zn", "O", "O", "O", "O", "O", "O", "O", "O", "Ga", "Ga", "Ga", "Ga", "Ga", "Au", "Au", "Au", "Au", "Au", "Au", "Ga", "Ga", "Ga", "Ga", "Ga", "Ga", "Au", "Au", "Au", "Au", "Au", "Au", "Ga", "Ga", "Ga", "Ga", "Ga", "Ga", "Au", "Au", "Au", "Au", "Au", "Au"], "cartesian_positions_angstrom": [[4.091, 5.295, -15.377], [3.468, 8.801, -15.537], [4.17, 0.983, -15.362], [0.518, 3.364, -13.812], [0.526, 10.296, -14.015], [3.136, 10.69, -13.336], [0.046, 6.63, -13.583], [2.266, 5.346, -13.317], [5.066, 8.677, -13.37], [5.414, 1.244, -13.085], [2.114, 8.096, -13.309], [5.006, 4.677, -12.88], [3.194, 2.852, -13.172], [1.436, 1.179, -12.68], [6.482, 5.576, -10.845], [4.882, 8.442, -10.922], [3.221, 11.197, -10.813], [4.893, 2.826, -10.827], [3.294, 3.784, -10.067], [1.636, 8.387, -10.824], [1.586, 0.9, -10.09], [3.272, 5.623, -10.885], [1.612, 6.512, -10.15], [4.868, 6.684, -10.154], [3.338, 9.286, -10.122], [6.436, 9.348, -10.168], [4.779, 0.96, -10.069], [0.055, 3.723, -10.104], [-0.097, 11.273, -10.764], [1.703, 2.841, -10.729], [3.249, 5.638, -7.51], [1.621, 6.53, -8.177], [4.86, 6.564, -8.158], [3.257, 9.34, -8.129], [6.49, 3.738, -8.129], [4.834, 0.951, -8.101], [-0.015, -0.003, -7.514], [0.002, 9.354, -8.149], [1.637, 2.807, -7.5], [1.62, 8.413, -7.545], [3.225, 11.204, -7.5], [4.874, 2.815, -7.483], [6.471, 5.619, -7.527], [4.876, 8.422, -7.502], [3.26, 3.758, -8.107], [1.612, 0.936, -8.11], [0.0, 5.617, -5.545], [1.619, 8.413, -5.555], [-0.003, -0.001, -5.531], [1.624, 2.81, -5.524], [3.24, 5.623, -5.533], [4.864, 8.416, -5.525], [3.233, -0.004, -5.521], [4.864, 2.812, -5.511], [4.863, 6.548, -4.905], [6.486, 9.35, -4.909], [4.855, 0.934, -4.906], [6.485, 3.75, -4.905], [1.617, 6.551, -4.911], [3.236, 9.343, -4.91], [1.615, 0.937, -4.907], [3.241, 3.751, -4.905], [4.858, 6.545, -2.929], [6.478, 9.35, -2.929], [4.858, 0.935, -2.929], [6.478, 3.74, -2.929], [1.619, 6.545, -2.929], [3.239, 9.35, -2.929], [1.619, 0.935, -2.929], [3.239, 3.74, -2.929], [0.0, 5.61, -2.296], [1.619, 8.415, -2.296], [0.0, 0.0, -2.296], [1.619, 2.805, -2.296], [3.239, 5.61, -2.296], [4.858, 8.415, -2.296], [3.239, 0.0, -2.296], [4.858, 2.805, -2.296], [0.0, 5.61, -0.316], [1.619, 8.415, -0.316], [0.0, 0.0, -0.316], [1.619, 2.805, -0.316], [3.239, 5.61, -0.316], [4.858, 8.415, -0.316], [3.239, 0.0, -0.316], [4.858, 2.805, -0.316], [4.858, 6.545, 0.316], [6.478, 9.35, 0.316], [4.858, 0.935, 0.316], [6.478, 3.74, 0.316], [1.619, 6.545, 0.316], [3.239, 9.35, 0.316], [1.619, 0.935, 0.316], [3.239, 3.74, 0.316], [4.858, 6.545, 2.296], [6.478, 9.35, 2.296], [4.858, 0.935, 2.296], [6.478, 3.74, 2.296], [1.619, 6.545, 2.296], [3.239, 9.35, 2.296], [1.619, 0.935, 2.296], [3.239, 3.74, 2.296], [0.0, 5.61, 2.929], [1.619, 8.415, 2.929], [0.0, 0.0, 2.929], [1.619, 2.805, 2.929], [3.239, 5.61, 2.929], [4.858, 8.415, 2.929], [3.239, 0.0, 2.929], [4.858, 2.805, 2.929], [-0.001, 5.612, 4.904], [1.624, 8.408, 4.908], [-0.01, 0.001, 4.904], [1.624, 2.8, 4.909], [3.224, 5.6, 4.918], [4.854, 8.415, 4.907], [3.243, 0.007, 4.911], [4.862, 2.794, 4.908], [4.852, 6.541, 5.51], [6.479, 9.351, 5.524], [4.86, 0.934, 5.579], [6.478, 3.736, 5.532], [1.609, 6.545, 5.546], [3.238, 9.356, 5.534], [1.612, 0.928, 5.533], [3.247, 3.721, 5.546], [0.021, 9.346, 7.494], [4.835, 6.524, 7.485], [0.027, 3.761, 7.499], [1.59, 0.904, 7.507], [3.23, 9.37, 7.512], [3.248, 3.717, 7.528], [4.868, 0.899, 7.567], [1.59, 6.55, 7.544], [3.221, 5.594, 8.071], [4.863, 8.411, 8.089], [1.627, 8.432, 8.151], [1.612, 2.776, 8.123], [3.214, 0.012, 8.166], [6.44, 5.605, 8.154], [0.006, 11.182, 8.204], [4.908, 2.801, 8.209], [4.879, 8.392, 10.023], [3.123, 5.541, 10.075], [1.662, 8.384, 10.143], [4.873, 2.782, 10.127], [1.666, 2.774, 10.092], [3.204, 0.085, 10.164], [6.422, 11.152, 10.211], [6.435, 5.657, 10.162], [3.327, 3.666, 10.497], [1.589, 6.531, 10.604], [4.854, 1.014, 10.568], [3.296, 9.415, 10.693], [4.731, 6.519, 10.689], [6.437, 3.683, 10.714], [-0.005, 9.267, 10.837], [1.543, 0.942, 10.852], [4.434, 6.865, 12.595], [3.595, 9.229, 12.608], [0.046, 8.78, 12.774], [0.456, 3.766, 12.692], [1.314, 1.134, 12.791], [0.291, 6.26, 13.256], [2.763, 3.149, 13.584], [5.464, 1.854, 13.719], [1.764, 10.187, 13.978], [5.196, 10.352, 14.326], [2.838, 5.89, 14.331], [4.942, 4.422, 14.286], [3.21, 0.926, 14.882], [3.113, 8.306, 15.243], [0.708, 10.385, 16.308], [0.208, 2.678, 15.968], [0.726, 6.489, 15.906], [5.33, 8.362, 16.501], [5.116, 0.705, 16.745], [5.336, 4.905, 16.783], [1.824, 8.404, 17.592], [2.116, 1.218, 17.327], [2.236, 4.211, 16.615], [3.607, 10.195, 18.043], [4.096, 2.82, 17.927], [3.458, 6.368, 17.841], [6.123, 8.18, 18.959], [6.456, 0.873, 18.977], [7.225, 4.47, 18.752], [1.758, 9.494, 20.469], [1.726, 2.386, 20.069], [1.671, 6.632, 19.952], [5.142, 10.208, 20.174], [5.33, 3.068, 20.183], [5.231, 5.93, 19.842]]}}], "notes_on_the_results": {"notes": ["in cells 1 and 2 one or more of the contact's atoms have at least four O neighbours, as in their oxide, which the mixed layer's thickness can miss; the barrier is that of this reacted interface", "at electron barriers under 0.37 eV the Fermi level is inside r²SCAN's own conduction band, whose electrons may hold the barrier up", "in 1 of its 2 cells the two crystals have mixed, so the interface isn't abrupt: the barrier there is that of the mixed layer found, and not of the contact's own crystal and face, and the interface energy includes the heat of that reaction, as far as this thin cell and short search let it go", "the search could add or remove atoms at the chemical potentials given, as if from a reservoir, and the interface energy includes what that gained; had the two crystals been their only source, with pure elements left over, the same cells would give 0.93 J/m², or less if those elements reacted in turn"]}, "run_times": ["structure search with the learned potential PET-MAD, 2 runs (193 to 194 atoms): 706 to 1,011 s each on 16 vCPUs (AMD EPYC, Intel Xeon).", "r²SCAN relaxation in our DFT code, 2 runs (193 to 194 atoms): 160 to 276 s each on 16 vCPUs (AMD EPYC).", "r²SCAN single point in our DFT code (194 atoms): 882 s on 16 vCPUs (AMD EPYC).", "r²SCAN single point in our DFT code (193 atoms): 176 s on 16 vCPUs (Intel Xeon)."]}